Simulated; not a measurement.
{"formula": "Ba4Ge3S9Cl2", "space_group": "P6_3", "property": "relaxed structure and ground state", "method": {"name": "RPBE", "program": "dft", "in_general": "The crystal is relaxed with density functional theory in a plane-wave PAW code, using RPBE, a GGA functional, with spin. DFT starts from a learned potential's guess (PET-MAD or PET-OMat) where that lies near the starting structure, and from the starting structure too where the guess goes far. A few collinear magnetic orders are tried wherever a moment survives, and the relaxation keeps the starting symmetry unless such an order lowers it. All this is at 0 K, for perfectly ordered crystals, without zero-point energy, spin–orbit coupling, a Hubbard U or long-range dispersion forces."}, "values": {"volume_Å3_per_atom": 31.4, "density_g_per_cm3": 3.31, "formation_energy_eV_per_atom": -1.364, "band_gap_eV": 2.6, "least_direct_gap_eV": 2.67, "magnetic_order": "none"}, "structure": {"cell": {"a": 10.233, "c": 12.464}, "sites": [["Ba", "2b", "1/3", "2/3", 0], ["Ba", "6c", 0.0842, 0.3309, 0.6769], ["Ge", "6c", 0.1143, 0.4544, 0.3404], ["S", "6c", 0.0633, 0.7302, 0.9353], ["S", "6c", 0.0769, 0.4258, 0.1659], ["S", "6c", 0.1236, 0.6733, 0.3977], ["Cl", "2a", 0, 0, 0.1916], ["Cl", "2b", "1/3", "2/3", 0.736]], "relaxed_in": "RPBE", "starting_structure": "a measured one from the Crystallography Open Database", "before_relaxation": {"space_group": "P6_3", "cell": {"a": 9.82, "c": 12.054}, "sites": [["Ba", "2b", "1/3", "2/3", 0], ["Ba", "6c", 0.0785, 0.329, 0.6831], ["Ge", "6c", 0.1159, 0.4481, 0.3511], ["S", "6c", 0.0699, 0.7499, 0.9385], ["S", "6c", 0.0866, 0.4256, 0.173], ["S", "6c", 0.1166, 0.6652, 0.4149], ["Cl", "2a", 0, 0, 0.2071], ["Cl", "2b", "1/3", "2/3", 0.7396]]}}, "measured": ["Measured at an unlisted temperature: a = 9.820 Å and c = 12.054 Å (Liu et al., Dalton Transactions, 2017; COD 7041862). The relaxed volume is 12.3% larger. In the measured cell, the relaxed fractional coordinates put every atom within 0.19 Å of its measured place."], "notes_on_the_results": {"notes": ["Relaxed Ba₄Ge₃S₉Cl₂: space group P6_3, 36 atoms in the primitive cell, 31.40 Å³ per atom, 3.31 g/cm³", "Neighbours: Ba1 has 6 S (3 at 3.24 and 3 at 3.28 Å) and 1 Cl at 3.29 Å. Ba2 has 2 Cl at 3.05 and 3.18 Å and 7 S at 3.28 to 4.09 Å [1 more S at 4.81 Å]. Ge has 4 S (2 at 2.20 and 2 at 2.31 Å) [GeS₄ tetrahedron, angles 101 to 114°]. S1 has 1 Ge at 2.20 Å and 3 Ba (1 at 3.24, 1 at 3.28 and 1 at 3.73 Å). S2 has 1 Ge at 2.20 Å and 4 Ba at 3.28 to 3.86 Å. S3 has 2 Ge at 2.31 Å (112° apart) and 2 Ba at 3.47 and 4.09 Å. Cl1 has 3 Ba at 3.05 Å. Cl2 has 4 Ba (3 at 3.18 and 1 at 3.29 Å). The shortest Ge–Ge distance is 3.82 Å.", "Formation energy: −1.364 eV per atom, from bcc Ba (space group Im-3m), Ge (space group Fd-3m), orthorhombic S₈ (space group Fddd) and Cl₂ molecules.", "Magnetism: no moments survive from a start with parallel spins.", "Band gap (RPBE): 2.60 eV, indirect, from M to Γ. The least direct gap is 2.67 eV, at Γ."]}, "run_times": {"this_calculation": ["The learned potential PET-MAD, first guess at the structure, which DFT may not use (36 atoms): 14 s on 4 vCPUs (AMD EPYC).", "RPBE single point (36 atoms, 18 k-points, spin-polarised): 59 s on 4 vCPUs (AMD EPYC).", "RPBE single point (36 atoms, 48 k-points): 12 s on 16 vCPUs (AMD EPYC).", "RPBE relaxation (36 atoms, 18 k-points, 8 steps): 39 s on 16 vCPUs (AMD EPYC).", "RPBE single point with band energies, 2 runs (36 atoms, 18 k-points): 18 s (bands at 11 k-points) and 32 s (bands at 21 k-points) on 16 vCPUs (AMD EPYC).", "Together these used 32 vCPU-minutes."]}}